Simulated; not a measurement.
{"property": "formation energy and charge levels of a defect in a 2D semiconductor or insulator", "host": "monolayer WSe₂ (2H)", "formula": "WSe2", "defect": "Sn on a site of W beside O on a site of Se", "symbol": "Sn_W–O_Se", "series": ["Atoms on a site of W, beside O on a site of Se, in monolayer WSe₂, with what is put in changing", "Monolayers with Sn on the site of a cation beside O on the site of an anion, with the host changing"], "method": "Plane-wave PAW DFT in our DFT code, on a free-standing monolayer that repeats only in its plane, with no symmetry and no vibrations. r²SCAN+rVV10 made 65 rough relaxations in a cell of 48 sites at one k-point, from different sites, remade bonds, random moves and net spins, and from the lowest neutral shapes among 120 relaxations in a learned potential. The search had no starts from the learned potential PET-MAD. In 3,051 other cases its starts gave a neutral form over 0.1 eV (4% of a typical gap) below the other first starts' in 1.0%, and such a form of another defect in 2.4%. That test covered only neutral states. r²SCAN+rVV10 relaxed the lowest few at each charge in the main cell of 108 sites at Γ, and HSE06, which has no dispersion here, relaxed the lowest few of those, and each charge's shape at the next. r²SCAN+rVV10 also tried HSE06's lowest. rev-vdW-DF2 relaxed only r²SCAN+rVV10's lowest, or failing that HSE06's. Each of these three functionals has its own lattice, which is held. Forces were brought under 0.025 eV/Å. The charges from −2 to +2 were tried. The screened hybrid is a single point on HSE06's structure. It is r²SCAN with a share of exact exchange that follows the sheet's calculated screening, from 6% at short range to 100% at long range. Spin–orbit coupling is only in the values that name it, which are single points with any moment along the normal. Each listed charge's lowest state in the main cell was tested by our DFT code's search for lower electronic states. A charged cell is corrected to a lone defect by our own form of the dielectric-slab correction (after Komsa and others, Phys. Rev. X 4, 031044), with r²SCAN+rVV10's static polarisabilities and the far atoms' potentials.", "lab_check_and_known_error": "This kind missed its lab check for levels, sites and ionisation energies, and passed it for the type of doping. The levels were measured by tunnelling in Mo and W dichalcogenides on substrates, while these sheets are free, and are themselves uncertain by 0.1 to 0.35 eV. With spin–orbit shifts added, HSE06's one-electron levels missed 21 measured depths by 0.30 eV on average (14% of the gap, against a mark of 10%), mostly by being shallower, and ordered 87% of clearly different pairs rightly. Its charge transition levels missed 12 by 0.29 eV (15%), the screened hybrid's by 0.27 (14%), and both ordered only 55% rightly. HSE06 had the measured type of doping in 24 of 26 cases, and the site, shape or spin in 10 of 14, some of them measured on thicker crystals, and two hosts' ionisation energies missed by 3% on average. Before doubtful measurements were set aside those were 25 of 29, 10 of 15 and, for three hosts, 6%. No formation energy was checked against a measurement. In r²SCAN+rVV10, and mostly in Mo and W dichalcogenides, a cell about twice as large moved formation energies and levels by 0.02 eV on average (under 1% of the mean energy or gap), though a shallow carrier's can move by 0.2. In that functional VASP repeated 49 formation energies to 0.02 eV on average (0.7% of their mean size), and 99 levels to under 0.01 eV (0.3% of the gap). In 59 cases from across this kind, a search with three times the starts found an HSE06 state that was over 0.1 eV lower (4% of a typical gap) at 10 of 195 charges, by up to 0.85 eV, though at none in a Mo or W dichalcogenide.", "definitions": "A defect counts as named while its guests stay near their sites and no other atom leaves its own by most of a bond. Other defects of the same atoms, such as swaps, weren't searched in full. Charge transition levels are thermodynamic, between the lowest shapes and spins found at each charge, and include the weakly screened energy of charging a sheet in vacuum. Of the band gaps, only the screened hybrid's and G₀W₀'s have that energy too, so a level just beyond another method's edge (a negative depth) can be inside a free sheet's gap. The screened hybrid's depths can be a few tenths of an eV too large, as its gap is mostly wider than G₀W₀'s and lacks spin–orbit coupling. A substrate or a dielectric would narrow the gap, and make donors and acceptors shallower. A carrier spreads over the cell if its mean weight on the outer half of the atoms is over 60% of that on all. A charge that is only such a carrier isn't counted, and a method that doesn't hold a charge has no value for its levels. A defect that is positive at mid-gap acts as a donor, and one that is negative as an acceptor, while a neutral one may still be a deep trap. There two charges are given where a level lies within 0.1 eV, and a neutral defect's spread carrier counts as given up. The screening length is 2π times the in-plane polarisability. One-electron levels are Kohn–Sham eigenvalues above that method's valence band, aligned by the far atoms with no charge correction. They're among the ten bands on either side of the last filled one, less those that spread over the cell. Without spin or spin–orbit coupling each holds two electrons. HSE06's solid reservoirs have r²SCAN+rVV10's cells, which are scaled to its own minimum unless they hold layers, chains or molecules. In a limit that is rich in one of the host's elements, the monolayer sets the other's, and no further compound is considered. A method in which the monolayer is unstable against its elements has no such limits. Heights count from the bent sheet, and nearest atoms are in Å from the defect's middle, with z along the normal. Moments are Hirshfeld's. A small v is a vacancy.", "notes": ["Sn_W–O_Se(+1) has another spin within 0.05 eV in HSE06, so its spin is undecided.", "Sn_W–O_Se(+1) ended with other moments in r²SCAN+rVV10 with spin–orbit coupling than it started with.", "Sn_W–O_Se(0) has another spin within 0.05 eV in HSE06, so its spin is undecided.", "In HSE06 the level to the charge +2 lies well inside the valence band, and isn't listed.", "In HSE06 the charge -2 is stable over less than 0.15 eV, which is within the method's error."], "host_values": {"lattice_constants_Å": {"HSE06": [3.287], "r²SCAN+rVV10": [3.299], "rev-vdW-DF2": [3.304]}, "bonds_in_HSE06_Å": {"W–Se": [2.52]}, "band_gap_eV": {"HSE06": 2.08, "screened hybrid": 2.58, "r²SCAN+rVV10": 1.7, "rev-vdW-DF2": 1.6, "r²SCAN+rVV10 with spin–orbit coupling": 1.41, "G₀W₀ from r²SCAN, on HSE06's structure": 2.35}, "valence_band_from_the_vacuum_eV": {"HSE06": -5.47, "screened hybrid": -5.77, "r²SCAN+rVV10": -5.34, "rev-vdW-DF2": -5.31, "r²SCAN+rVV10 with spin–orbit coupling": -5.09}, "static_screening_length_in_r²SCAN+rVV10_Å": 44.1, "formation_energy_eV_per_formula_unit": {"HSE06": -1.94, "r²SCAN+rVV10": -1.62, "rev-vdW-DF2": -1.48}}, "formation_energy_when_neutral_eV": {"from α-Sn, O₂ gas, bcc W and solid Se (P3_121)": {"HSE06": 2.92, "r²SCAN+rVV10": 2.16, "rev-vdW-DF2": 2.09}, "on the two limits": "They are lower bounds, since a guest's own compounds with the host's elements may form first, which can raise them by several eV.", "W-rich, with Sn from α-Sn and O from O₂ gas": {"HSE06": 1.95, "r²SCAN+rVV10": 1.34, "rev-vdW-DF2": 1.35}, "Se-rich, with Sn from α-Sn and O from O₂ gas": {"HSE06": 0.98, "r²SCAN+rVV10": 0.53, "rev-vdW-DF2": 0.61}}, "energy_to_part_it_into_its_two_neutral_defects_eV": {"HSE06": 0.28, "r²SCAN+rVV10": 0.25, "rev-vdW-DF2": 0.26}, "charge_with_the_Fermi_level_at_mid_gap": {"HSE06": "0 or -1", "screened hybrid": "0 or -1", "r²SCAN+rVV10": "0 or -1", "rev-vdW-DF2": "0 or -1"}, "charges_stable_within_the_gap": {"HSE06": [1, 0, -1, -2], "screened hybrid": [1, 0, -1, -2]}, "charge_transition_levels": [{"transition": "(+1/0)", "from_the_vacuum_eV": {"HSE06": -5.29, "screened hybrid": -5.31, "r²SCAN+rVV10": -5.31, "rev-vdW-DF2": -5.39, "r²SCAN+rVV10 with spin–orbit coupling": -5.26}, "above_the_valence_band_eV": {"HSE06": 0.18, "screened hybrid": 0.46, "r²SCAN+rVV10": 0.03, "rev-vdW-DF2": -0.07, "r²SCAN+rVV10 with spin–orbit coupling": -0.17}, "below_the_conduction_band_eV": {"HSE06": 1.9, "screened hybrid": 2.12, "r²SCAN+rVV10": 1.67, "rev-vdW-DF2": 1.67, "r²SCAN+rVV10 with spin–orbit coupling": 1.58}}, {"transition": "(0/-1)", "from_the_vacuum_eV": {"HSE06": -4.42, "screened hybrid": -4.45, "r²SCAN+rVV10": -4.46, "rev-vdW-DF2": -4.53, "r²SCAN+rVV10 with spin–orbit coupling": -4.43}, "above_the_valence_band_eV": {"HSE06": 1.05, "screened hybrid": 1.32, "r²SCAN+rVV10": 0.88, "rev-vdW-DF2": 0.79, "r²SCAN+rVV10 with spin–orbit coupling": 0.66}, "below_the_conduction_band_eV": {"HSE06": 1.02, "screened hybrid": 1.26, "r²SCAN+rVV10": 0.82, "rev-vdW-DF2": 0.81, "r²SCAN+rVV10 with spin–orbit coupling": 0.76}}, {"transition": "(-1/-2)", "from_the_vacuum_eV": {"HSE06": -3.54, "screened hybrid": -3.57, "r²SCAN+rVV10": -3.59, "rev-vdW-DF2": -3.65, "r²SCAN+rVV10 with spin–orbit coupling": -3.56}, "above_the_valence_band_eV": {"HSE06": 1.93, "screened hybrid": 2.2, "r²SCAN+rVV10": 1.76, "rev-vdW-DF2": 1.66, "r²SCAN+rVV10 with spin–orbit coupling": 1.53}, "below_the_conduction_band_eV": {"HSE06": 0.14, "screened hybrid": 0.38, "r²SCAN+rVV10": -0.05, "rev-vdW-DF2": -0.06, "r²SCAN+rVV10 with spin–orbit coupling": -0.12}}], "agreement_of_the_methods": "HSE06, r²SCAN+rVV10 and rev-vdW-DF2 agree on the sign of the formation energy from the elements, and span 0.83 eV, or 28% of the largest. HSE06, screened hybrid, r²SCAN+rVV10 and rev-vdW-DF2 agree on its charge at mid-gap, though a level lies close to there. From the vacuum, the 4 functionals' (+1/0) levels span 0.10 eV, or 5% of HSE06's gap. From the vacuum, the 4 functionals' (0/-1) levels span 0.11 eV, or 5% of HSE06's gap. From the vacuum, the 4 functionals' (-1/-2) levels span 0.11 eV, or 5% of HSE06's gap.", "states": [{"charge": 1, "method": "HSE06", "net_spin_μB": 3, "structure": "One Sn lies 0.06 Å along the normal and 0.11 Å sideways from a site of W, with 1 O at 2.20 Å, 5 Se at 2.66 (×4) and 2.69 Å and 6 W at 3.25 (×2), 3.42 (×2) and 3.51 (×2) Å. One O lies 0.72 Å inwards and 0.17 Å sideways from a site of Se, with 2 W at 2.06 Å and 1 Sn at 2.20 Å. The two sites are 2.52 Å apart. The Sn and the O are 2.20 Å apart.", "largest_moments_μB": ["W 0.39", "W 0.39", "W 0.36", "W 0.36", "W 0.35", "W 0.35", "Sn 0.12"], "Bader_charges_e": ["Sn +1.49", "O -1.20"], "one_electron_levels_in_the_gap_eV": {"HSE06": ["1.57: up, empty, 73% on W, 26% on Se", "1.66: up, empty, 57% on Se, 23% on W, 16% on Sn, 5% on O", "1.99 (×2): up, empty, 56% on W, 42% on Se", "0.79: down, empty, 62% on W, 32% on Se, 5% on Sn", "0.88: down, empty, 61% on W, 34% on Se", "0.96: down, empty, 66% on W, 26% on Se, 6% on Sn", "1.83: down, empty, 58% on Se, 25% on W, 13% on Sn"], "r²SCAN+rVV10 with spin–orbit coupling": ["0.22: empty", "0.28: empty", "0.40: empty", "1.13 (×2): empty", "1.16: empty", "1.40: empty"]}, "charge_correction_eV": 0.71, "nearest_atoms": ["Sn 0.00 -0.98 -0.14", "O 0.00 0.98 0.85", "W 1.57 1.87 -0.15", "W -1.57 1.86 -0.15", "Se 1.73 -2.05 1.58", "Se -1.73 -2.05 1.58", "Se -1.80 -2.14 -1.73", "Se 1.79 -2.14 -1.73", "Se 0.00 0.99 -1.96", "Se 3.18 0.83 1.56", "Se -3.18 0.83 1.56", "Se -1.61 3.65 1.61", "Se 1.61 3.65 1.61", "W 1.74 -4.03 -0.03", "W -3.42 -1.10 -0.06", "W -1.74 -4.04 -0.03", "W 3.42 -1.10 -0.06", "W 0.00 4.62 -0.08"], "next_states_found": [{"higher_by_eV": {"HSE06": 0.02}, "net_spin_μB": 1, "structure": "One Sn lies 0.07 Å along the normal and 0.11 Å sideways from a site of W, with 1 O at 2.20 Å, 5 Se at 2.66 (×4) and 2.69 Å and 6 W at 3.25 (×2), 3.42 (×2) and 3.51 (×2) Å. One O lies 0.72 Å inwards and 0.18 Å sideways from a site of Se, with 2 W at 2.06 Å and 1 Sn at 2.20 Å. The two sites are 2.52 Å apart. The Sn and the O are 2.20 Å apart. Its moments are opposed (a broken-symmetry state), so this isn't a true gap between multiplets."}]}, {"charge": 0, "method": "HSE06", "net_spin_μB": 2, "structure": "One Sn lies 0.06 Å along the normal and 0.11 Å sideways from a site of W, with 1 O at 2.23 Å, 5 Se at 2.64 (×4) and 2.74 Å and 6 W at 3.27 (×2), 3.41 (×2) and 3.48 (×2) Å. One O lies 0.73 Å inwards and 0.22 Å sideways from a site of Se, with 2 W at 2.04 Å and 1 Sn at 2.23 Å. The two sites are 2.52 Å apart. The Sn and the O are 2.22 Å apart.", "largest_moments_μB": ["W 0.41", "W 0.41", "W 0.34", "W 0.34", "Sn 0.08"], "Bader_charges_e": ["Sn +1.47", "O -1.19"], "one_electron_levels_in_the_gap_eV": {"HSE06": ["0.06: up, filled, 67% on W, 27% on Se", "0.10: up, filled, 67% on W, 31% on Se", "0.24: up, filled, 66% on W, 30% on Se", "1.67: up, empty, 69% on W, 29% on Se", "1.76: up, empty, 56% on Se, 25% on W, 15% on Sn, 5% on O", "2.04: up, empty, 54% on W, 42% on Se", "0.25: down, filled, 65% on W, 30% on Se", "1.01: down, empty, 61% on W, 34% on Se", "1.06: down, empty, 66% on W, 26% on Se, 6% on Sn", "1.86: down, empty, 57% on Se, 25% on W, 14% on Sn"], "r²SCAN+rVV10 with spin–orbit coupling": ["0.06: filled", "0.39: empty", "0.50: empty", "1.13: empty", "1.16: empty", "1.23: empty"]}, "nearest_atoms": ["Sn 0.00 -1.00 -0.14", "O 0.00 1.00 0.83", "W 1.56 1.87 -0.16", "W -1.56 1.87 -0.16", "Se 1.70 -2.07 1.58", "Se -1.70 -2.07 1.58", "Se -1.77 -2.16 -1.72", "Se 1.77 -2.16 -1.72", "Se 0.00 1.02 -1.98", "Se 3.16 0.80 1.54", "Se -3.16 0.80 1.54", "Se 1.61 3.64 1.60", "Se -1.60 3.64 1.60", "W 1.67 -4.06 -0.02", "W -1.68 -4.06 -0.02", "W -3.40 -1.14 -0.06", "W 3.41 -1.14 -0.06", "W 0.00 4.62 -0.09"], "next_states_found": [{"higher_by_eV": {"HSE06": 0.03}, "net_spin_μB": 0, "structure": "One Sn lies 0.07 Å along the normal and 0.10 Å sideways from a site of W, with 1 O at 2.23 Å, 5 Se at 2.65 (×4) and 2.73 Å and 6 W at 3.27 (×2), 3.41 (×2) and 3.48 (×2) Å. One O lies 0.73 Å inwards and 0.21 Å sideways from a site of Se, with 2 W at 2.04 Å and 1 Sn at 2.23 Å. The two sites are 2.52 Å apart. The Sn and the O are 2.23 Å apart. Its moments are opposed (a broken-symmetry state), so this isn't a true gap between multiplets."}, {"higher_by_eV": {"HSE06": 0.25}, "net_spin_μB": 0, "structure": "One Sn lies 0.13 Å along the normal and 0.17 Å sideways from a site of W, with 1 O at 2.26 Å, 5 Se at 2.60 (×2), 2.69 (×2) and 2.77 Å and 6 W at 3.18, 3.28 (×2), 3.48, 3.51 and 3.59 Å. One O lies 0.73 Å inwards and 0.26 Å sideways from a site of Se, with 2 W at 1.97 and 2.08 Å and 1 Sn at 2.26 Å. The two sites are 2.52 Å apart. The Sn and the O are 2.26 Å apart."}]}, {"charge": -1, "method": "HSE06", "net_spin_μB": 1, "structure": "One Sn lies 0.06 Å along the normal and 0.17 Å sideways from a site of W, with 1 O at 2.19 Å, 5 Se at 2.62 (×2) and 2.70 (×3) Å and 6 W at 3.16, 3.27, 3.30, 3.50 (×2) and 3.57 Å. One O lies 0.72 Å inwards and 0.21 Å sideways from a site of Se, with 2 W at 2.01 and 2.08 Å and 1 Sn at 2.19 Å. The two sites are 2.52 Å apart. The Sn and the O are 2.19 Å apart.", "largest_moments_μB": ["W 0.41", "W 0.36"], "Bader_charges_e": ["Sn +1.50", "O -1.20"], "one_electron_levels_in_the_gap_eV": {"HSE06": ["0.22: up, filled, 65% on W, 30% on Se", "0.33: up, filled, 64% on W, 32% on Se", "0.44: up, filled, 65% on W, 29% on Se", "1.86: up, empty, 62% on W, 33% on Se", "1.95: up, empty, 51% on Se, 36% on W, 11% on Sn", "0.35: down, filled, 62% on W, 33% on Se", "0.44: down, filled, 65% on W, 30% on Se", "1.21: down, empty, 64% on W, 29% on Se", "1.99: down, empty, 54% on Se, 30% on W, 12% on Sn"], "r²SCAN+rVV10 with spin–orbit coupling": ["0.10: filled", "0.16: filled", "0.27 (×2): filled", "0.61: empty", "1.27: empty", "1.34 (×2): empty"]}, "charge_correction_eV": 0.75, "nearest_atoms": ["Sn -0.05 -0.98 -0.14", "O 0.05 0.98 0.84", "W 1.57 1.86 -0.16", "W -1.58 1.79 -0.16", "Se 1.73 -2.09 1.56", "Se -1.67 -2.09 1.58", "Se -1.73 -2.19 -1.74", "Se 1.79 -2.17 -1.70", "Se 0.03 0.99 -1.99", "Se 3.18 0.78 1.54", "Se -1.58 3.60 1.58", "Se 1.63 3.63 1.61", "Se -3.16 0.80 1.57", "W -3.35 -1.09 -0.07", "W -1.67 -4.07 -0.03", "W 1.73 -4.07 -0.02", "W 3.44 -1.17 -0.06", "W 0.03 4.60 -0.08"]}, {"charge": -2, "method": "HSE06", "net_spin_μB": 0, "structure": "One Sn lies 0.06 Å along the normal and 0.15 Å sideways from a site of W, with 1 O at 2.15 Å, 5 Se at 2.65 (×4) and 2.67 Å and 6 W at 3.20 (×2), 3.41 (×2) and 3.54 (×2) Å. One O lies 0.72 Å inwards and 0.16 Å sideways from a site of Se, with 2 W at 2.06 Å and 1 Sn at 2.15 Å. The two sites are 2.52 Å apart. The Sn and the O are 2.16 Å apart.", "Bader_charges_e": ["Sn +1.55", "O -1.21"], "one_electron_levels_in_the_gap_eV": {"HSE06": ["0.51: filled, 64% on W, 32% on Se", "0.57: filled, 61% on W, 35% on Se", "0.63: filled, 67% on W, 26% on Se"], "r²SCAN+rVV10 with spin–orbit coupling": ["0.22 (×2): filled", "0.37 (×2): filled", "0.46 (×2): filled"]}, "charge_correction_eV": 2.99, "nearest_atoms": ["Sn 0.00 -0.96 -0.14", "O 0.00 0.96 0.84", "W 1.59 1.82 -0.15", "W -1.58 1.82 -0.16", "Se 1.71 -2.05 1.56", "Se -1.70 -2.06 1.56", "Se -1.77 -2.15 -1.72", "Se 1.77 -2.15 -1.71", "Se 0.00 0.98 -1.98", "Se 3.18 0.82 1.56", "Se -3.18 0.82 1.56", "Se -1.60 3.62 1.59", "Se 1.61 3.62 1.59", "W -3.40 -1.09 -0.07", "W 1.72 -4.04 -0.03", "W 3.41 -1.09 -0.07", "W -1.71 -4.05 -0.03", "W 0.00 4.61 -0.08"]}], "run_times": ["r²SCAN+rVV10 single point in our DFT code (48 atoms): 18 s on 4 vCPUs (AMD EPYC).", "r²SCAN+rVV10 rough relaxations of the search, up to eight in turn, in our DFT code, 16 runs (48 atoms): 57 to 1,371 s each on 4 vCPUs (AMD EPYC 9755).", "relaxations with a learned potential, and not DFT (48 atoms): 3 s on one shared H100.", "r²SCAN+rVV10 single point in our DFT code, 7 runs (108 atoms): 47 to 223 s each on 16 vCPUs (AMD EPYC, AMD EPYC 9755).", "r²SCAN+rVV10 relaxation in our DFT code, 8 runs (108 atoms): 180 to 380 s each on 16 vCPUs (AMD EPYC 9755, Intel Xeon 6975P-C).", "HSE06 single point in our DFT code (108 atoms): 17 s on one H200.", "HSE06 relaxation in our DFT code, 9 runs (108 atoms): 16 to 36 s each on one H100.", "HSE06 search for a lower electronic state in our DFT code, 5 runs (108 atoms): 57 to 87 s each on one H100.", "r²SCAN+rVV10 search for a lower electronic state in our DFT code, 7 runs (108 atoms): 588 to 2,367 s each on 16 vCPUs (AMD EPYC 9755, Intel Xeon 6975P-C).", "screened hybrid single point in our DFT code (108 atoms): 36 s on one H200.", "screened hybrid single point with a search for a lower electronic state in our DFT code, 5 runs (108 atoms): 59 to 172 s each on one H100.", "rev-vdW-DF2 single point in our DFT code (108 atoms): 42 s on 16 vCPUs (AMD EPYC).", "rev-vdW-DF2 relaxation with a search for a lower electronic state in our DFT code, 5 runs (108 atoms): 174 to 776 s each on 16 vCPUs (AMD EPYC 9755).", "r²SCAN+rVV10 spin–orbit single point in our DFT code (108 atoms): 15 s on one H200.", "r²SCAN+rVV10 spin–orbit single point with a search for a lower electronic state in our DFT code, 5 runs (108 atoms): 26 to 166 s each on one H100."]}